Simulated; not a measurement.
{"formula": "SrBOF3", "space_group": "P2_1/c", "property": "spin–orbit splittings at the band edges", "method": {"name": "r²SCAN with spin–orbit coupling", "program": "dft", "known_error": "In our tests on 11 semiconductors with no atom heavier than tellurium, r²SCAN's split-off energies were typically 5% under the measured ones (in Carrier and Wei, arXiv:cond-mat/0403409), while its gaps are usually too narrow, and its spin splittings have had only one test against measurement (Sakano et al., arXiv:1205.3005)."}, "notes": ["The bands, and so the gap, were made self-consistent with spin–orbit coupling, with no atom moved.", "The crystal has an inversion, which with time reversal keeps every level twofold, so no band's spins are split.", "Coordinates of k are in the reciprocal axes of the conventional cell.", "The remaining notes are on the crystal's structure and ground state.", "The gap of a halide in r²SCAN is typically 25 to 35% too narrow, by our tests."], "structure": {"cell": {"a": 4.451, "b": 14.606, "c": 4.268, "beta": 91.28}, "sites": [["Sr", "4e", 0.229, 0.0875, 0.2586], ["B", "4e", 0.267, 0.7069, 0.6694], ["O", "4e", 0.196, 0.7138, 0.3445], ["F", "4e", 0.1248, 0.6244, 0.7772], ["F", "4e", 0.2715, 0.5068, 0.2571], ["F", "4e", 0.4133, 0.1859, 0.7814]], "relaxed_in": "r²SCAN", "starting_structure": "a guess, made by putting other elements into another crystal's structure, and relaxing or resizing it with learned potentials"}, "values": {"r²SCAN_gap_without_the_coupling_eV": 7.73, "r²SCAN_gap_with_the_coupling_eV": 7.73, "valence_top_at": "zone-boundary point k = (0.5, 0, 0)", "conduction_bottom_at": "Γ", "valence_spin_splitting_meV": 0, "valence_spin_splitting_coefficient_α_eV_Å": 0, "conduction_spin_splitting_meV": 0, "conduction_spin_splitting_coefficient_α_eV_Å": 0}, "ground_state": {"method": "r²SCAN", "program": "dft", "energy_above_hull_meV_per_atom": 4, "magnetic_order": "none"}, "notes_on_the_results": {"notes": ["Without the coupling, neither edge is a threefold level that lies clear of the other bands, so no split-off energy is given."]}, "run_times": {"this_property": ["r²SCAN+SOC single point with band energies (24 atoms, 32 k-points, with a search for the band edges over many further k-points): 17 s on 16 vCPUs (AMD EPYC)."]}}